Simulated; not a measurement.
{"formula": "YP5", "space_group": "P2_1/m", "property": "point defect", "of": {"defect": "Ge on P's site", "site": ["P", "4f", 0.3847, 0.5919, 0.0456]}, "method": {"name": "HSE06 supercell at one k-point, with the atoms held where r²SCAN left them after a search in PBEsol, and corrected for its size", "program": "VASP 6.6.1, with our DFT code for the band gap and the permittivities, and pydefect 0.10.1 for the correction", "known_error": "Only two deep acceptors' levels were checked, which were 0.06 and 0.13 eV deeper than measured."}, "notes": ["Charges from +1 to −1 were calculated, in a supercell of 48 atoms whose images lie 10.2 Å apart. There, at one mean-value k-point, away from Γ, VASP relaxed nine defect structures with PBEsol, and then, with r²SCAN, the best at each charge that the defect held. A relaxation stops, often at its first step in the second functional, once it is predicted to gain under 4 meV more in the first or 8 meV in the second, and that gain is counted. One that runs out of steps may have up to 50 meV left. The size correction (after Kumagai and Oba) uses a static permittivity of 12.4 to 14.7 by axis. Of three sites it is on the one that is lowest at a charge of −1, by 0.17 and 0.34 eV in PBEsol. Its other charges were started only there, and on another site its levels may differ.", "Only the nearest neighbours are listed, so longer bonds may be left out."], "caution": "Some of these results are doubtful; see the notes after them.", "structure": {"cell": {"a": 4.97, "b": 9.419, "c": 5.367, "beta": 102.24}, "sites": [["Y", "2e", 0.003, 0.25, 0.3475], ["P", "2e", 0.2809, 0.25, 0.8936], ["P", "4f", 0.2881, 0.5287, 0.4035], ["P", "4f", 0.3847, 0.5919, 0.0456]], "relaxed_in": "r²SCAN", "starting_structure": "a calculated one from the Materials Project"}, "values": {"host_band_gap_eV": 0.71, "stable_charges": [0, -1], "transition_levels": [{"charges": "0/-1", "above_valence_band_eV": null, "below_conduction_band_eV": null}]}, "ground_state": {"method": "r²SCAN", "program": "our DFT code", "energy_above_hull_meV_per_atom": 0, "magnetic_order": "none"}, "notes_on_the_results": {"notes": ["VASP then ran HSE06 on two of the defect's structures and on the perfect cell, with the atoms held. Those are the states that were stable in r²SCAN or might become so, and the hybrid hasn't tested any other charge. The valence-band top is the perfect cell's highest level, moved by r²SCAN's step from its k-point to the true top, and the gap of 0.7 eV is HSE06's by our DFT code.", "A carrier that is widely spread in r²SCAN isn't shown to be localised in the hybrid. In so small a cell its exchange with itself and the size correction then make its level too deep, so that isn't settled. In our tests such acceptors came out 0.15 to 0.35 eV deeper than measured.", "As the Fermi level rises through the gap, the defect's charge goes from 0 to −1. (0/−1) isn't settled, and came out 0.10 eV above the valence-band top and 0.61 eV below the conduction-band bottom. No positive state was found to be stable in the gap.", "Counting from the valence-band top, the study from r²SCAN's energies, in the same gap, has (0/−1) shallow, about 0.053 eV from the valence-band top by a hydrogen-like model.", "At a charge of −1, it has 3 P at 2.30 to 2.38 Å, where P had 3 P at 2.16 to 2.20 Å. At a charge of 0, with one unpaired electron and 47% of the atoms' spin on one Ge, one Y and one P, it has 3 P at 2.30 to 2.35 Å, where P had 3 P at 2.16 to 2.20 Å.", "The remaining notes are on the crystal's structure and ground state.", "In r²SCAN, a gap as narrow as this crystal's is often half the real one, or less."]}, "run_times": {"this_property": ["Our DFT code, r²SCAN single point (12 atoms, 40 k-points): 6 s on 4 vCPUs (AMD EPYC).", "Our DFT code, HSE06 single point with band energies (12 atoms, 72 k-points, bands at 2 k-points): 1.7 min on 16 vCPUs (AMD EPYC).", "Our DFT code, r²SCAN single point with band energies (12 atoms, 90 k-points, bands at 4 k-points): 12 s on 4 vCPUs (AMD EPYC).", "Our DFT code, r²SCAN DFPT Γ-point phonons, permittivity and Born charges with their ground state (12 atoms, 108 k-points, further k-points of its own for the field's response): 1.8 min on 16 vCPUs (AMD EPYC).", "pydefect, finite-size charge corrections, 9 runs: 2 to 3 s each on 4 vCPUs, summing to 19 s.", "Its runs, timed or not, include those on the perfect crystal, and the semilocal search for the defect's structures."]}}